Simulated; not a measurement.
{"formula": "Ag2Br3", "space_group": "C2/m", "property": "electric field gradients and quadrupole couplings", "method": {"name": "r²SCAN+rVV10", "program": "dft", "known_error": "In our tests on 74 crystals, none a known magnet or with a U, 83 quadrupole couplings lay typically 10% from the measured ones, but small ones can be far off, and in four salts with nearly degenerate d orbitals Fe's Mössbauer splittings were mostly 1.6 to 3 times too large."}, "notes": ["The gradients are for atoms at rest. Vzz is the tensor's principal value of largest size. A coupling is the size of eQVzz/h, for the isotope's tabulated quadrupole moment Q (Stone, IAEA, INDC(NDS)-0833, 2021). A site's number counts its element's sites in the structure's order.", "The gradients are those of the magnetic state, whose order, uneven filling of the orbitals or slight distortion can give a site a gradient or an asymmetry that the structure's symmetry forbids. Where it makes a site's atoms differ, the largest is given. An NQR line leaves out the hyperfine field of that order, which would split it.", "The remaining notes are on the crystal's structure and ground state.", "Without a U, r²SCAN+rVV10 can turn an insulating oxide or halide with moments into a metal.", "r²SCAN+rVV10 can give a metal moments that are too large, or that the real one lacks, and can choose the wrong order."], "caution": "Some of these results are doubtful; see the notes after them.", "structure": {"cell": {"a": 7.163, "b": 11.396, "c": 7.114, "beta": 116.59}, "sites": [["Ag", "2a", 0, 0, 0], ["Ag", "2d", 0, 0.5, 0.5], ["Ag", "4g", 0, 0.3397, 0], ["Br", "4i", 0.2452, 0, 0.7384], ["Br", "8j", 0.2471, 0.168, 0.2498]], "relaxed_in": "r²SCAN+rVV10", "starting_structure": "a calculated one from the Alexandria database"}, "values": {"sites": {"Ag1": {"Vzz_1e21_V_per_m2": 0.77, "asymmetry": 0.65}, "Ag2": {"Vzz_1e21_V_per_m2": -4.2, "asymmetry": 0.11}, "Ag3": {"Vzz_1e21_V_per_m2": -1.42, "asymmetry": 0.97}, "Br1": {"Vzz_1e21_V_per_m2": -11.6, "asymmetry": 0.39, "Vzz_axis": "at 90° to its shortest bond (to Ag)", "isotope": "79Br", "quadrupole_coupling_size_MHz": 86.4, "highest_NQR_line_MHz": 44.3}, "Br2": {"Vzz_1e21_V_per_m2": -25.1, "asymmetry": 0.98, "isotope": "79Br", "quadrupole_coupling_size_MHz": 188, "highest_NQR_line_MHz": 108}}}, "ground_state": {"method": "r²SCAN+rVV10", "program": "dft", "energy_above_hull_meV_per_atom": 3, "magnetic_order": "ferromagnetic", "kind_of_order_is_decided_in_this_method": false}, "notes_on_the_results": {"notes": ["By Löwdin's projections, Br1's p orbital along the axis of Vzz holds 1.89 electrons, and the two across it 1.78 each on average; Br2's p orbital along the axis of Vzz holds 1.94 electrons, and the two across it 1.75 each on average. These counts move charge from anions to cations, so they compare only between sites with like neighbours, and to about 0.03 electron. In our tests an imbalance of under 0.2 electron followed the gradient poorly.", "At Ag1, Ag2 and Ag3, a coarser mesh of k-points may change the gradient by up to a quarter, or by 0.04 × 10²¹ V/m² where it is small.", "Where the asymmetry is near 1, Vzz's sign and axis say little.", "The remaining notes are on the crystal's structure and ground state.", "The crystal's relaxation began in space group Cm with 10 atoms in the primitive cell, and ended within 0.03 Å of the higher symmetry of space group C2/m.", "The magnetic order is undecided, since the lowest states are too close to rank with confidence."]}, "run_times": {"this_property": ["r²SCAN+rVV10 single point with electric field gradients, 2 runs (10 atoms, spin-polarised): 2.6 min (720 k-points) and 3.0 min (1,584 k-points) on 16 vCPUs.", "r²SCAN+rVV10 single point (10 atoms, 360 k-points, spin-polarised): 2.0 min on 16 vCPUs (Intel Xeon).", "Together these used 2.0 vCPU-hours."]}}